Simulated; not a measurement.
{"formula": "InSbSe", "space_group": "Cm", "property": "point defect", "of": {"defect": "Cl on Se's site", "site": ["Se", "2a", 0.8943, 0, 0.2162]}, "method": {"name": "HSE06 supercell at one k-point, with the atoms held where r²SCAN+rVV10 left them after a search in PBEsol, and corrected for its size", "program": "VASP 6.6.1, with our DFT code for the band gap and the permittivities, and pydefect 0.10.1 for the correction"}, "notes": ["Charges from +1 to −3 were calculated, in a supercell of 48 atoms whose images lie 10.6 Å apart. There, at one mean-value k-point, away from Γ, VASP relaxed 20 defect structures with PBEsol, and then, with r²SCAN+rVV10, the best at each charge that the defect held. A relaxation stops, often at its first step in the second functional, once it is predicted to gain under 4 meV more in the first or 8 meV in the second, and that gain is counted. One that runs out of steps may have up to 50 meV left. The size correction (after Kumagai and Oba) uses a static permittivity of 8.2 to 11.4 by axis. Of two sites it is on the one that is lowest at a charge of +1, by 0.01 eV in PBEsol. Its other charges were started only there, and on another site its levels may differ.", "Only the nearest neighbours are listed, so longer bonds may be left out.", "The remaining notes are on the crystal's structure and ground state.", "The gap in r²SCAN+rVV10 is typically 20 to 30% too narrow, by our tests."], "values": {"host_band_gap_eV": 1.51, "stable_charges": [1, -1], "transition_levels": [{"charges": "+1/-1", "above_valence_band_eV": 1.35, "below_conduction_band_eV": 0.16}]}, "structure": {"cell": {"a": 15.952, "b": 4.063, "c": 6.801, "beta": 114.14}, "sites": [["In", "2a", 0, 0, 0], ["In", "2a", 0.4903, 0, 0.4518], ["Sb", "2a", 0.1882, 0, 0.2714], ["Sb", "2a", 0.6816, 0, 0.5589], ["Se", "2a", 0.4206, 0, 0.7426], ["Se", "2a", 0.8943, 0, 0.2162]], "relaxed_in": "r²SCAN+rVV10", "starting_structure": "a calculated one from the Alexandria database"}, "ground_state": {"method": "r²SCAN+rVV10", "program": "our DFT code", "energy_above_hull_meV_per_atom": 29, "magnetic_order": "none"}, "notes_on_the_results": {"notes": ["VASP then ran HSE06 on four of the defect's structures and on the perfect cell, with the atoms held. Those are the states that were stable in r²SCAN or might become so, and the hybrid hasn't tested any other charge. The valence-band top is the perfect cell's highest level, moved by r²SCAN's step from its k-point to the true top, and the gap of 1.5 eV is HSE06's by our DFT code. These values leave out spin–orbit coupling, which narrows the ground state's gap by 0.05 eV.", "As the Fermi level rises through the gap, the defect's charge goes from +1 to −1. (+1/−1) lies 1.35 eV above the valence-band top and 0.16 eV below the conduction-band bottom. It takes more than one electron at once (negative U), and there the charge 0 lies 0.12 eV higher by a hydrogen-like estimate.", "Counting from the valence-band top, the study from r²SCAN+rVV10's energies, in the same gap, has (+1/−1) at 1.25 eV.", "At a charge of +1, it has 3 In at 2.70 Å, where Se had 3 In at 2.65 Å, and lies 0.4 Å off the site. At a charge of −1, it has 2 In at 2.57 to 3.00 Å, where Se had 3 In at 2.65 Å (of which 1 In is now 3.65 Å away), and lies 1.2 Å off the site."], "on_the_method": {"known_error": "Twenty donors' levels were 0.13 eV from measured ones on average, but the eight deeper than 0.1 eV were 0.3 off and the worst 1.2."}}, "run_times": {"this_property": ["Our DFT code, r²SCAN single point, 2 runs (6 atoms): 10 s (48 k-points) and 21 s (192 k-points) on 4 vCPUs (AMD EPYC).", "Our DFT code, r²SCAN single point with band energies, 3 runs (6 atoms, 48 k-points): from 8 s (bands at 17 k-points) to 13 s (bands at 91 k-points) on 4 vCPUs (AMD EPYC), summing to 30 s.", "Our DFT code, HSE06 single point with band energies (6 atoms, 80 k-points, bands at 6 k-points): 2.9 min on 16 vCPUs (AMD EPYC).", "Our DFT code, r²SCAN single point with band energies (6 atoms, 135 k-points, bands at 4 k-points): 12 s on 4 vCPUs (AMD EPYC).", "Our DFT code, r²SCAN DFPT Γ-point phonons, permittivity and Born charges with their ground state (6 atoms, 80 k-points, 280-point k-mesh for the density and further k-points of its own for the field's response): 49 s on 16 vCPUs (AMD EPYC).", "pydefect, finite-size charge corrections, 24 runs: 2 to 3 s each on 4 vCPUs, summing to 49 s.", "Its runs, timed or not, include those on the perfect crystal, and the semilocal search for the defect's structures."]}}